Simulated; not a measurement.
{"formula": "C5H4AgN2O6Re", "space_group": "P2_1/c", "property": "band gap under pressure", "method": {"name": "r²SCAN+rVV10, from cells of slightly less and more volume with the shape and atoms relaxed, at 0 K", "program": "dft", "known_error": "In our tests of r²SCAN on nine mostly stiff crystals without moments, the gap's dE/d ln V was on average 1.0 eV from the measured one and its dE/dP 7 meV per GPa, though a soft crystal's error per GPa can be many times that."}, "notes": ["The slopes leave out spin–orbit coupling, which can change them.", "The remaining notes are on the crystal's structure and ground state.", "r²SCAN+rVV10 puts Cu's and Ag's filled d levels too high, so such a compound's gap is typically 0.6 to 1.1 eV too narrow, and can close."], "values": {"gap_slope_with_pressure_meV_per_GPa": null, "gap_slope_with_log_volume_eV": null, "least_direct_gap_slope_with_log_volume_eV": null, "hydrostatic_bulk_modulus_GPa": null}, "structure": {"cell": {"a": 5.795, "b": 11.776, "c": 14.517, "beta": 110.69}, "sites": [["Ag", "4e", 0.1725, 0.2432, 0.2018], ["Re", "4e", 0.3307, 0.5468, 0.8027], ["C", "4e", 0.0247, 0.7037, 0.028], ["C", "4e", 0.0287, 0.7019, 0.1245], ["C", "4e", 0.3225, 0.1908, 0.9218], ["C", "4e", 0.3264, 0.1896, 0.0179], ["C", "4e", 0.4743, 0.6314, 0.4012], ["O", "4e", 0.0654, 0.0199, 0.2233], ["O", "4e", 0.2455, 0.6489, 0.8702], ["O", "4e", 0.3023, 0.5864, 0.4295], ["O", "4e", 0.4753, 0.6273, 0.3175], ["O", "4e", 0.483, 0.5508, 0.1172], ["O", "4e", 0.4875, 0.6144, 0.7369], ["N", "4e", 0.1441, 0.2448, 0.8505], ["N", "4e", 0.152, 0.242, 0.0429], ["H", "4e", 0.1658, 0.6609, 0.0082], ["H", "4e", 0.1732, 0.6575, 0.1817], ["H", "4e", 0.1675, 0.5553, 0.3702], ["H", "4e", 0.4619, 0.1479, 0.901]], "relaxed_in": "r²SCAN+rVV10", "starting_structure": "a measured one from the Crystallography Open Database"}, "ground_state": {"method": "r²SCAN+rVV10", "program": "dft", "energy_above_hull_meV_per_atom": 213, "band_gap_eV": 1.59, "band_gap_with_spin_orbit_eV": 1.57, "magnetic_order": "none"}, "notes_on_the_results": {"notes": ["Under pressure the structure rearranges, with atoms moving by up to 0.16 Å, so the numbers that follow may be far off, and don't count as results. With 2% less and more volume (steps of 0.02 in ln V), and the shape and atoms relaxed, the pressure changes by +0.38 and −0.32 GPa, which is a bulk modulus of 17.4 GPa. Each 1% of volume changes a by 0.06%, b by 0.52% and c by 0.08%, and the angles too. The r²SCAN+rVV10 gap changes by −8 meV when squeezed and by +15 meV when stretched, so dE/d ln V is 0.57 eV and dE/dP is −32.7 meV per GPa. The gap stays direct, so the least direct gap has nearly the same slope."]}, "run_times": {"this_property": ["r²SCAN+rVV10 relaxation in a fixed cell, 9 runs (76 atoms, 48 k-points): from 48 s (1 step) to 3.0 min (10 steps) on 16 vCPUs, summing to 18 min.", "r²SCAN+rVV10 single point with band energies, 3 runs (76 atoms, 12 k-points): from 32 s (bands at 27 k-points) to 34 s (bands at 17 k-points) on 16 vCPUs (Intel Xeon), summing to 99 s.", "Together these used 5.3 vCPU-hours."]}}